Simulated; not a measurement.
{"material": "NiAl(110) on BeO(11−20) (wurtzite structure)", "family": "metal films on oxides and halides", "design": {"metal": "NiAl(110)", "substrate": "BeO(11-20)"}, "interface": "NiAl(110) on BeO(11−20) (wurtzite structure)", "metal_structure": "caesium chloride", "model": "A clean film on a clean face, at 0 K. It is strained to a common cell with at least six of its atoms to a layer, and never to a smaller one or a multiple of that, even where the two lattices match, so it usually meets the face at many different sites. The work of adhesion is the work to part them, or twice the metal's surface energy if that is less. The contact angle follows from it by the Young–Dupré equation.", "method": "r²SCAN+rVV10 with PAW at 450 eV, in the DFT code. The learned potential PET-MAD searched for the face's reconstruction and the film's placing, and DFT relaxed the lowest that it found, with the ceramic's lower half held and the film's outer layers rigid. There is no dipole correction. Each material's crystal and surface energy, and an insulator's band edges, were calculated once beforehand, and aren't among this design's timed runs.", "check_against_measurements": {"summary": "The work of adhesion was compared with published wetting, mostly read at second hand (Harding 1970, Ogino 1973, Li 1992, Gladkikh 2015, and others). Nearly all is of liquid drops, whose works were divided by 0.78, the median ratio of the liquids' measured tensions to the calculated surface energies. On 46 pairs, changes were 0.73 J/m² off, against 0.84 for predicting none, but changes of substrate alone were no better than predicting none, and Fe, Co and Ni on silica came out about 1 J/m² too low. So the least change is supported only for a change of metal. A single contact angle, fitted to all pairs, does better, at 0.60. Pairs that reacted in the laboratory were left out, though some are allowed here, such as Ti on MgO. The angle was not scored, and the height and the barrier are unchecked. Three pairs that were found later, on Y₂O₃ and BaTiO₃, were missed by 0.4 to 0.6 J/m², and leave those figures nearly as they are. Only 16 of the listed crystals were compared, so the rest are unchecked, as are films of Sb, Bi and compounds.", "properties": {"work of adhesion": {"bar": "missed, with an error in a change of 0.73 J/m² where at most 0.45 was allowed, and 73% of signs right where 80% were needed", "least_change_taken_as_resolved": "0.8 J/m²"}}, "failed": {"a work of adhesion's change between two substrates": "an error in a change of 0.68 J/m², against a bar of 0.45 and 0.60 for predicting no change"}}, "warnings": ["The film is perfectly ordered, and none of its elements is let gather at a face. Its contact angle is only formal."], "work_of_adhesion_J_per_m2": 0.37, "work_to_part_J_per_m2": 0.37, "work_to_part_before_sides_relax_J_per_m2": 0.8, "work_to_part_by_PET_MAD_J_per_m2": 0.16, "given_back_as_sides_relax_J_per_m2": {"film": 0.15, "ceramic": 0.28}, "contact_angle_degrees": 144, "metal_surface_energy_J_per_m2": 2.0, "ceramic_surface_energy_mean_of_both_faces_J_per_m2": 1.84, "first_layer_above_highest_ceramic_atom_angstrom": 2.3, "first_layer_to_nearest_ceramic_atom": {"Al–Be": {"least_angstrom": 2.59, "mean_angstrom": 2.8, "film_atoms": 7, "film_atoms_near_the_least": 5, "near_means_within_angstrom": 0.35}, "Al–O": {"least_angstrom": 2.0, "mean_angstrom": 2.58, "film_atoms": 7, "film_atoms_near_the_least": 3, "near_means_within_angstrom": 0.35}, "Ni–Be": {"least_angstrom": 2.6, "mean_angstrom": 2.89, "film_atoms": 7, "film_atoms_near_the_least": 6, "near_means_within_angstrom": 0.35}, "Ni–O": {"least_angstrom": 2.6, "mean_angstrom": 2.93, "film_atoms": 7, "film_atoms_near_the_least": 3, "near_means_within_angstrom": 0.35}}, "in_the_top_angstrom_of_a_cell_of_the_bare_face": "2 O and 2 Be", "area_angstrom2": 81.2, "film_principal_strains": [0.0575, -0.0498], "angle_as_laid_between_film_shortest_in_plane_bond_and_face_shortest_repeat_degrees": 14.9, "k_mesh": [3, 3, 1], "electron_barrier_with_HSE06_edges_eV": 5.09, "ceramic_HSE06_gap_on_its_mesh_eV": 9.63, "barrier_range_over_the_middle_atoms_eV": 0.41, "barrier_definition": "The bulk's HSE06 conduction edge, lined up on the electrostatic potential at the slab's middle atoms, less the slab's r²SCAN+rVV10 Fermi level. The range is the span of those atoms' line-ups. That span is between single sites of a thin, relaxed slab, and isn't the mean's error. In 173 test designs the innermost atoms alone moved the mean by at most about 0.25 eV.", "bulk_HSE06_and_r2SCAN_edges_seconds_on_16_CPUs": 11, "crystals": ["NiAl is indexed in Pm-3m, with a = 2.857 Å, as DFT relaxed it. It started from the Crystallography Open Database's entry 9008802, which PET-MAD relaxed first."], "structure_relaxed_by_PET_MAD": {"cell_angstrom": [[0.0, 8.725, 0.0], [-9.307, 0.0, 0.0], [0.0, 0.0, 27.36]], "elements": ["Be", "Be", "Be", "Be", "O", "O", "O", "O", "Be", "Be", "Be", "Be", "O", "O", "O", "O", "Be", "Be", "Be", "Be", "Be", "Be", "Be", "Be", "O", "O", "O", "O", "O", "O", "O", "O", "Be", "Be", "Be", "Be", "O", "O", "O", "O", "Be", "Be", "Be", "Be", "O", "O", "O", "O", "Be", "Be", "Be", "Be", "Be", "Be", "Be", "Be", "O", "O", "O", "O", "O", "O", "O", "O", "Be", "Be", "Be", "Be", "Be", "Be", "Be", "Be", "O", "O", "O", "O", "O", "O", "O", "O", "Be", "Be", "Be", "Be", "O", "O", "O", "O", "Be", "Be", "Be", "Be", "O", "O", "O", "O", "Be", "Be", "Be", "Be", "Be", "Be", "Be", "Be", "O", "O", "O", "O", "O", "O", "O", "O", "Al", "Al", "Al", "Al", "Al", "Al", "Al", "Ni", "Ni", "Ni", "Ni", "Ni", "Ni", "Ni", "Al", "Al", "Al", "Al", "Al", "Al", "Al", "Ni", "Ni", "Ni", "Ni", "Ni", "Ni", "Ni", "Al", "Al", "Al", "Al", "Al", "Al", "Al", "Ni", "Ni", "Ni", "Ni", "Ni", "Ni", "Ni", "Al", "Al", "Al", "Al", "Al", "Al", "Al", "Ni", "Ni", "Ni", "Ni", "Ni", "Ni", "Ni"], "positions_angstrom": [[-1.718, 2.07, 5.68], [-6.371, 2.07, 5.68], [-1.718, 6.433, 5.68], [-6.371, 6.433, 5.68], [-1.571, 0.567, 5.5], [-6.225, 0.567, 5.5], [-1.571, 4.93, 5.5], [-6.225, 4.93, 5.5], [-2.934, 4.251, 5.682], [-7.588, 4.251, 5.682], [-2.934, 8.614, 5.682], [-7.588, 8.614, 5.682], [-3.082, 2.748, 5.502], [-7.736, 2.748, 5.502], [-3.082, 7.111, 5.502], [-7.736, 7.111, 5.502], [-0.76, 4.362, 6.768], [-5.413, 4.362, 6.768], [-0.76, -0.0, 6.768], [-5.413, -0.0, 6.768], [-3.893, 2.181, 6.768], [-8.547, 2.181, 6.768], [-3.893, 6.543, 6.768], [-8.547, 6.543, 6.768], [-0.779, 2.714, 6.8], [-5.433, 2.714, 6.8], [-0.779, 7.076, 6.8], [-5.433, 7.076, 6.8], [-3.874, 0.533, 6.801], [-8.527, 0.533, 6.801], [-3.874, 4.895, 6.801], [-8.527, 4.895, 6.801], [-1.554, 2.173, 8.177], [-6.208, 2.173, 8.177], [-1.554, 6.536, 8.177], [-6.208, 6.536, 8.177], [-1.545, 0.528, 8.163], [-6.198, 0.528, 8.163], [-1.545, 4.89, 8.163], [-6.198, 4.89, 8.163], [-3.098, 4.354, 8.178], [-7.752, 4.354, 8.178], [-3.098, 8.717, 8.178], [-7.752, 8.717, 8.178], [-3.108, 2.708, 8.164], [-7.762, 2.708, 8.164], [-3.108, 7.071, 8.164], [-7.762, 7.071, 8.164], [-0.776, 4.357, 9.509], [-5.429, 4.357, 9.509], [-0.776, 8.72, 9.509], [-5.429, 8.72, 9.509], [-3.878, 2.176, 9.509], [-8.531, 2.176, 9.509], [-3.878, 6.538, 9.509], [-8.531, 6.538, 9.509], [-0.776, 2.71, 9.509], [-5.429, 2.71, 9.509], [-0.776, 7.072, 9.509], [-5.429, 7.072, 9.509], [-3.878, 0.528, 9.509], [-8.531, 0.528, 9.509], [-3.878, 4.891, 9.509], [-8.531, 4.891, 9.509], [-3.092, 4.359, 10.8], [-7.759, 4.36, 10.852], [-3.095, 8.72, 10.821], [-7.762, 8.711, 10.856], [-1.554, 2.177, 10.839], [-6.221, 2.164, 10.82], [-1.538, 6.541, 10.837], [-6.209, 6.532, 10.825], [-3.102, 2.717, 10.85], [-7.772, 2.706, 10.886], [-3.084, 7.082, 10.852], [-7.762, 7.07, 10.899], [-1.54, 0.532, 10.902], [-6.216, 0.523, 10.861], [-1.537, 4.9, 10.857], [-6.214, 4.893, 10.838], [-3.908, 2.183, 12.188], [-8.563, 2.166, 12.218], [-3.874, 6.549, 12.186], [-8.509, 6.535, 12.271], [-3.897, 0.55, 12.192], [-8.542, 0.526, 12.285], [-3.901, 4.915, 12.155], [-8.528, 4.902, 12.273], [-0.756, 4.376, 12.219], [-5.435, 4.342, 12.17], [-0.759, 8.734, 12.269], [-5.435, 8.716, 12.208], [-0.779, 2.728, 12.234], [-5.449, 2.707, 12.195], [-0.741, 7.103, 12.279], [-5.4, 7.078, 12.198], [-2.996, 4.283, 13.246], [-7.665, 4.323, 13.536], [-3.027, 8.675, 13.342], [-7.657, 8.682, 13.546], [-1.684, 2.234, 13.46], [-6.299, 2.097, 13.384], [-1.685, 6.484, 13.409], [-6.179, 6.402, 13.386], [-3.137, 2.779, 13.463], [-7.77, 2.706, 13.567], [-3.072, 7.159, 13.474], [-7.592, 7.094, 13.61], [-1.651, 0.648, 13.616], [-6.226, 0.579, 13.502], [-1.625, 4.945, 13.453], [-6.206, 4.873, 13.443], [-7.304, 6.994, 15.592], [-5.79, 3.455, 15.903], [-4.543, 8.325, 15.866], [-9.831, 5.808, 15.835], [-8.407, 2.292, 15.393], [-12.489, 4.629, 15.965], [-11.036, 9.572, 15.61], [-6.489, 9.646, 15.849], [-5.194, 5.916, 15.96], [-3.817, 2.109, 15.842], [-8.978, 8.545, 15.977], [-7.858, 4.626, 16.042], [-11.825, 7.079, 15.866], [-10.482, 3.292, 15.958], [-7.776, 9.05, 17.856], [-6.486, 5.273, 17.874], [-5.148, 10.238, 17.811], [-10.469, 7.745, 17.779], [-9.174, 3.97, 17.872], [-3.825, 6.524, 17.855], [-11.828, 2.717, 17.835], [-5.861, 7.743, 17.838], [-4.5, 4.008, 17.914], [-12.436, 8.997, 17.789], [-8.469, 6.533, 17.858], [-7.172, 2.757, 17.822], [-11.135, 5.249, 17.874], [-9.814, 10.219, 17.855], [-7.152, 7.123, 19.839], [-5.823, 3.384, 19.839], [-4.493, 8.37, 19.839], [-9.812, 5.877, 19.839], [-8.482, 2.137, 19.839], [-12.471, 4.63, 19.839], [-11.141, 9.616, 19.839], [-6.488, 9.616, 19.839], [-5.158, 5.877, 19.839], [-3.828, 2.138, 19.839], [-9.147, 8.37, 19.839], [-7.817, 4.63, 19.839], [-11.806, 7.123, 19.839], [-10.476, 3.384, 19.839], [-7.817, 8.993, 21.86], [-6.488, 5.254, 21.86], [-5.158, 10.239, 21.86], [-10.476, 7.746, 21.86], [-9.147, 4.007, 21.86], [-3.828, 6.5, 21.86], [-11.806, 2.761, 21.86], [-5.823, 7.746, 21.86], [-4.493, 4.007, 21.86], [-12.471, 8.993, 21.86], [-8.482, 6.5, 21.86], [-7.152, 2.761, 21.86], [-11.141, 5.254, 21.86], [-9.812, 10.239, 21.86]]}, "structure_relaxed_by_DFT": {"cell_angstrom": [[0.0, 8.725, 0.0], [-9.307, 0.0, 0.0], [0.0, 0.0, 27.36]], "elements": ["Be", "Be", "Be", "Be", "O", "O", "O", "O", "Be", "Be", "Be", "Be", "O", "O", "O", "O", "Be", "Be", "Be", "Be", "Be", "Be", "Be", "Be", "O", "O", "O", "O", "O", "O", "O", "O", "Be", "Be", "Be", "Be", "O", "O", "O", "O", "Be", "Be", "Be", "Be", "O", "O", "O", "O", "Be", "Be", "Be", "Be", "Be", "Be", "Be", "Be", "O", "O", "O", "O", "O", "O", "O", "O", "Be", "Be", "Be", "Be", "Be", "Be", "Be", "Be", "O", "O", "O", "O", "O", "O", "O", "O", "Be", "Be", "Be", "Be", "O", "O", "O", "O", "Be", "Be", "Be", "Be", "O", "O", "O", "O", "Be", "Be", "Be", "Be", "Be", "Be", "Be", "Be", "O", "O", "O", "O", "O", "O", "O", "O", "Al", "Al", "Al", "Al", "Al", "Al", "Al", "Ni", "Ni", "Ni", "Ni", "Ni", "Ni", "Ni", "Al", "Al", "Al", "Al", "Al", "Al", "Al", "Ni", "Ni", "Ni", "Ni", "Ni", "Ni", "Ni", "Al", "Al", "Al", "Al", "Al", "Al", "Al", "Ni", "Ni", "Ni", "Ni", "Ni", "Ni", "Ni", "Al", "Al", "Al", "Al", "Al", "Al", "Al", "Ni", "Ni", "Ni", "Ni", "Ni", "Ni", "Ni"], "positions_angstrom": [[-1.718, 2.07, 5.68], [-6.371, 2.07, 5.68], [-1.718, 6.433, 5.68], [-6.371, 6.433, 5.68], [-1.571, 0.567, 5.5], [-6.225, 0.567, 5.5], [-1.571, 4.93, 5.5], [-6.225, 4.93, 5.5], [-2.934, 4.251, 5.682], [-7.588, 4.251, 5.682], [-2.934, 8.614, 5.682], [-7.588, 8.614, 5.682], [-3.082, 2.748, 5.502], [-7.736, 2.748, 5.502], [-3.082, 7.111, 5.502], [-7.736, 7.111, 5.502], [-0.76, 4.362, 6.768], [-5.413, 4.362, 6.768], [-0.76, 0.0, 6.768], [-5.413, 0.0, 6.768], [-3.893, 2.181, 6.768], [-8.547, 2.181, 6.768], [-3.893, 6.543, 6.768], [-8.547, 6.543, 6.768], [-0.779, 2.714, 6.8], [-5.433, 2.714, 6.8], [-0.779, 7.076, 6.8], [-5.433, 7.076, 6.8], [-3.874, 0.533, 6.801], [-8.527, 0.533, 6.801], [-3.874, 4.895, 6.801], [-8.527, 4.895, 6.801], [-1.554, 2.173, 8.177], [-6.208, 2.173, 8.177], [-1.554, 6.536, 8.177], [-6.208, 6.536, 8.177], [-1.545, 0.528, 8.163], [-6.198, 0.528, 8.163], [-1.545, 4.89, 8.163], [-6.198, 4.89, 8.163], [-3.098, 4.354, 8.178], [-7.752, 4.354, 8.178], [-3.098, 8.717, 8.178], [-7.752, 8.717, 8.178], [-3.108, 2.708, 8.164], [-7.762, 2.708, 8.164], [-3.108, 7.071, 8.164], [-7.762, 7.071, 8.164], [-0.776, 4.357, 9.509], [-5.429, 4.357, 9.509], [-0.776, 8.72, 9.509], [-5.429, 8.72, 9.509], [-3.878, 2.176, 9.509], [-8.531, 2.176, 9.509], [-3.878, 6.538, 9.509], [-8.531, 6.538, 9.509], [-0.776, 2.71, 9.509], [-5.429, 2.71, 9.509], [-0.776, 7.072, 9.509], [-5.429, 7.072, 9.509], [-3.878, 0.528, 9.509], [-8.531, 0.528, 9.509], [-3.878, 4.891, 9.509], [-8.531, 4.891, 9.509], [-3.092, 4.362, 10.816], [-7.762, 4.36, 10.868], [-3.095, 8.72, 10.833], [-7.764, 8.712, 10.871], [-1.555, 2.18, 10.849], [-6.222, 2.164, 10.832], [-1.536, 6.546, 10.856], [-6.211, 6.53, 10.833], [-3.102, 2.714, 10.824], [-7.775, 2.702, 10.875], [-3.085, 7.079, 10.828], [-7.765, 7.065, 10.888], [-1.539, 0.529, 10.89], [-6.218, 0.521, 10.835], [-1.536, 4.899, 10.842], [-6.218, 4.887, 10.821], [-3.908, 2.185, 12.185], [-8.559, 2.162, 12.233], [-3.875, 6.548, 12.182], [-8.514, 6.533, 12.288], [-3.895, 0.546, 12.173], [-8.543, 0.518, 12.276], [-3.904, 4.911, 12.143], [-8.532, 4.892, 12.265], [-0.766, 4.379, 12.231], [-5.435, 4.337, 12.174], [-0.765, 8.734, 12.288], [-5.434, 8.713, 12.2], [-0.775, 2.722, 12.221], [-5.453, 2.7, 12.181], [-0.742, 7.099, 12.267], [-5.408, 7.069, 12.176], [-3.018, 4.296, 13.282], [-7.666, 4.309, 13.54], [-3.041, 8.67, 13.352], [-7.643, 8.674, 13.543], [-1.702, 2.225, 13.429], [-6.288, 2.074, 13.388], [-1.691, 6.486, 13.426], [-6.193, 6.39, 13.368], [-3.128, 2.785, 13.407], [-7.768, 2.689, 13.569], [-3.075, 7.156, 13.419], [-7.6, 7.08, 13.606], [-1.65, 0.648, 13.61], [-6.221, 0.558, 13.445], [-1.631, 4.949, 13.434], [-6.217, 4.866, 13.415], [-7.299, 7.0, 15.629], [-5.782, 3.44, 15.957], [-4.532, 8.336, 15.928], [-9.818, 5.842, 15.898], [-8.387, 2.286, 15.427], [-12.484, 4.631, 16.028], [-11.028, 9.577, 15.639], [-6.536, 9.593, 16.007], [-5.19, 5.915, 16.058], [-3.826, 2.069, 15.988], [-8.982, 8.54, 16.062], [-7.855, 4.616, 16.111], [-11.783, 7.134, 16.007], [-10.454, 3.316, 16.049], [-7.782, 9.035, 17.954], [-6.486, 5.264, 17.936], [-5.156, 10.229, 17.906], [-10.446, 7.773, 17.873], [-9.159, 3.982, 17.949], [-3.814, 6.529, 17.933], [-11.815, 2.725, 17.905], [-5.858, 7.727, 17.924], [-4.493, 4.014, 17.995], [-12.436, 8.997, 17.901], [-8.466, 6.523, 17.95], [-7.168, 2.766, 17.924], [-11.12, 5.25, 17.953], [-9.797, 10.238, 17.938], [-7.146, 7.128, 19.914], [-5.817, 3.388, 19.914], [-4.487, 8.374, 19.914], [-9.805, 5.881, 19.914], [-8.476, 2.142, 19.914], [-12.464, 4.635, 19.914], [-11.135, 9.62, 19.914], [-6.482, 9.62, 19.914], [-5.152, 5.881, 19.914], [-3.822, 2.142, 19.914], [-9.141, 8.374, 19.914], [-7.811, 4.635, 19.914], [-11.8, 7.128, 19.914], [-10.47, 3.388, 19.914], [-7.811, 8.997, 21.934], [-6.482, 5.258, 21.934], [-5.152, 10.244, 21.934], [-10.47, 7.751, 21.934], [-9.141, 4.012, 21.934], [-3.822, 6.504, 21.934], [-11.8, 2.765, 21.934], [-5.817, 7.751, 21.934], [-4.487, 4.012, 21.934], [-12.464, 8.997, 21.934], [-8.476, 6.504, 21.934], [-7.146, 2.765, 21.934], [-11.135, 5.258, 21.934], [-9.805, 10.244, 21.934]]}, "run_times": ["search of a film's placings with PET-MAD (168 atoms): 102 s on 16 vCPUs (AMD EPYC).", "r²SCAN+rVV10 relaxation of a slab, 5 runs (56 to 168 atoms): 40 to 474 s each on 16 vCPUs (AMD EPYC, Intel Xeon).", "r²SCAN+rVV10 levels of a slab (168 atoms): 129 s on 16 vCPUs (Intel Xeon)."]}